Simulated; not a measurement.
{"formula": "ZnTe", "space_group": "F-43m", "property": "point defect", "of": {"defect": "F on Te's site"}, "method": {"name": "DD-RSH-CAM supercell at one k-point, with the atoms relaxed from where r²SCAN+rVV10 left them after a search in PBEsol, and corrected for its size, with r²SCAN+rVV10's changes of energy in a larger supercell of 128 atoms", "program": "VASP 6.6.1, with our DFT code for the band gap and the permittivities, and pydefect 0.10.1 for the correction", "known_error": "Seventeen donors' levels were 0.19 eV from measured ones on average, but the six deeper than 0.1 eV were 0.4 off and the worst 1.7; those tests had no larger supercell and no relaxation in the hybrid."}, "notes": ["Charges from +1 to −1 were calculated, in a supercell of 54 atoms whose images lie 12.9 Å apart. There, at one mean-value k-point, away from Γ, VASP relaxed nine defect structures with PBEsol, and then, with r²SCAN+rVV10, the best at each charge that the defect held. A relaxation stops, often at its first step in the second functional, once it is predicted to gain under 4 meV more in the first or 8 meV in the second, and that gain is counted. One that runs out of steps may have up to 50 meV left. The size correction (after Kumagai and Oba) uses a static permittivity of 10.3.", "Only the nearest neighbours are listed, so longer bonds may be left out.", "The remaining notes are on the crystal's structure and ground state.", "The gap in r²SCAN+rVV10 is typically 20 to 30% too narrow, by our tests.", "With spin–orbit coupling a gap in r²SCAN+rVV10 is usually too narrow, so it needn't be nearer the real one than the gap without."], "values": {"host_band_gap_eV": 2.8, "stable_charges": [1, -1], "transition_levels": [{"charges": "+1/-1", "above_valence_band_eV": 1.57, "below_conduction_band_eV": 1.23}]}, "structure": {"cell": {"a": 6.082}, "sites": [["Zn", "4a", 0, 0, 0], ["Te", "4c", 0.25, 0.25, 0.25]], "relaxed_in": "r²SCAN+rVV10", "starting_structure": "a measured one from the Crystallography Open Database"}, "ground_state": {"method": "r²SCAN+rVV10", "program": "our DFT code", "energy_above_hull_meV_per_atom": 0, "magnetic_order": "none"}, "notes_on_the_results": {"notes": ["VASP then relaxed the perfect cell and four of the defect's structures in DD-RSH-CAM, on the same lattice but without dispersion forces. The perfect cell's atoms hardly moved. The valence-band top is the perfect cell's highest level, moved by r²SCAN's step from its k-point to the true top, and the gap of 2.8 eV is DD-RSH-CAM's by our DFT code. These values leave out spin–orbit coupling, which narrows the ground state's gap by 0.28 eV. DD-RSH-CAM's share of exact exchange falls from 100% at short range to 13% at long range, which is the inverse of the crystal's electronic permittivity, and is half way between at 0.4 Å.", "With r²SCAN+rVV10, VASP also relaxed the states that are stable or nearly so in a larger supercell, of 128 atoms whose images lie 17.2 Å apart, and corrected them likewise. That changed their energies by +0.01 eV at +1, +0.03 eV at 0 and −0.02 eV at −1. DD-RSH-CAM wasn't run in that cell, and its energies at those charges are given the same changes.", "As the Fermi level rises through the gap, the defect's charge goes from +1 to −1. (+1/−1) lies 1.57 eV above the valence-band top and 1.23 eV below the conduction-band bottom. It takes more than one electron at once (negative U), and there the charge 0 lies 0.45 eV higher.", "Counting from the valence-band top, the study from r²SCAN+rVV10's energies, in HSE06's gap of 2.3 eV, has (+1/−1) at 1.25 eV. That puts (+1/−1) 1.07 eV below HSE06's conduction-band bottom.", "At a charge of +1, it has 2 Zn at 2.00 Å, where Te had 4 Zn at 2.63 Å, and lies 0.8 Å off the site. At a charge of −1, it has 2 Zn at 1.98 Å, where Te had 4 Zn at 2.63 Å, and lies 1.2 Å off the site, and one Zn atom has moved 1.2 Å towards the defect's site.", "The defect's own relaxation in DD-RSH-CAM gained 0.02 eV at +1, 0.05 eV at 0 and 0.06 eV at −1.", "The following capture's numbers are only for information, and aren't settled, since one of its two states isn't counted as stable. At a charge of 0 the defect can capture an electron from the conduction-band bottom, which frees 1.68 eV. The atoms then move, by 9.6 amu^½ Å in mass-weighted distance, and give 1.05 eV to phonons, so the emission peaks at 0.63 eV. Of that relaxation, 0.06 eV is the correction for the cell's size, mostly for the ions' polarisation beyond it. The motion and its forces are only those within the cell. By the forces that set off that motion, the phonons' mean energy is 11 meV, and so the Huang–Rhys factor is 98. That makes the band 0.25 eV wide at half its height in the cold, and 0.55 eV at 300 K. The two states' parabolas cross 0.09 eV up, which is the classical barrier to capture without light. Any error in DD-RSH-CAM's gap passes into these energies. This capture is at the level (0/−1), 1.12 eV above the valence-band top and 1.68 eV below the conduction-band bottom. That isn't among the levels above, since the state at a charge of 0 misses being stable by 0.45 eV where it comes nearest. In that state, with one unpaired electron and 43% of the atoms' spin on two Zn, it has 2 Zn at 1.99 Å, where Te had 4 Zn at 2.63 Å, and lies 0.9 Å off the site."]}, "run_times": {"this_property": ["Our DFT code, r²SCAN DFPT permittivity and Born charges with their ground state (2 atoms, 7×7×7 k-mesh, 7×7×7 k-mesh for the density and further k-points of its own for the field's response): 11 s on 4 vCPUs (AMD EPYC).", "Our DFT code, RPA@r²SCAN dielectric matrix at one q-point with its ground state (2 atoms, 2×2×2 k-mesh, 505 empty bands, 150 eV screening cutoff): 3 s on 4 vCPUs (AMD EPYC).", "Our DFT code, DD-RSH-CAM single point (2 atoms, 6×6×6 k-mesh): 6 s on 16 vCPUs (AMD EPYC).", "Our DFT code, DD-RSH-CAM's screened stand-in single point with band energies (2 atoms, 6×6×6 k-mesh, bands at 3 k-points): 15 s on 16 vCPUs (AMD EPYC).", "Our DFT code, r²SCAN single point, 2 runs (2 atoms): 4 s (6×6×6 k-mesh) and 5 s (9×9×9 k-mesh) on 4 vCPUs (AMD EPYC).", "Our DFT code, r²SCAN single point with band energies, 3 runs (2 atoms): from 3 s (6×6×6 k-mesh, bands at 9 k-points) to 4 s (6×6×6 k-mesh, bands at 45 k-points) on 4 vCPUs (AMD EPYC), summing to 10 s.", "Our DFT code, HSE06 single point with band energies (2 atoms, 6×6×6 k-mesh, bands at 3 k-points): 14 s on 16 vCPUs (AMD EPYC).", "Our DFT code, r²SCAN DFPT Γ-point phonons, permittivity and Born charges with their ground state (2 atoms, 7×7×7 k-mesh, 7×7×7 k-mesh for the density and further k-points of its own for the field's response): 13 s on 4 vCPUs (AMD EPYC).", "pydefect, finite-size charge corrections, 18 runs: 2 to 3 s each on 4 vCPUs, summing to 43 s.", "Its runs, timed or not, include those on the perfect crystal, and the semilocal search for the defect's structures."]}}